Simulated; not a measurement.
{"formula": "Li3PaSn2Se6", "space_group": "C2/m", "property": "spin–orbit splittings at the band edges", "method": {"name": "r²SCAN with spin–orbit coupling", "program": "dft", "known_error": "In our tests on 11 semiconductors with no atom heavier than tellurium, r²SCAN's split-off energies were typically 5% under the measured ones (in Carrier and Wei, arXiv:cond-mat/0403409), while its gaps are usually too narrow, and its spin splittings have had only one test against measurement (Sakano et al., arXiv:1205.3005)."}, "notes": ["The bands, and so the gap, were made self-consistent with spin–orbit coupling, with no atom moved.", "The crystal has an inversion, which with time reversal keeps every level twofold, so no band's spins are split.", "Coordinates of k are in the reciprocal axes of the conventional cell.", "The remaining notes are on the crystal's structure and ground state.", "Few compounds of Pa have been made, so a missing competing phase is likelier than usual.", "With spin–orbit coupling a gap in r²SCAN is usually too narrow, so it needn't be nearer the real one than the gap without."], "values": {"r²SCAN_gap_without_the_coupling_eV": 0.87, "r²SCAN_gap_with_the_coupling_eV": 0.71, "valence_top_at": "zone-boundary point k = (0, 1, 0)", "conduction_bottom_at": "near k = (0.67, 0, −0.08)", "valence_spin_splitting_meV": 0, "valence_spin_splitting_coefficient_α_eV_Å": 0, "conduction_spin_splitting_meV": 0, "conduction_spin_splitting_coefficient_α_eV_Å": 0}, "structure": {"cell": {"a": 7.262, "b": 12.641, "c": 6.809, "beta": 110.72}, "sites": [["Li", "2a", 0, 0, 0], ["Li", "4g", 0, 0.3394, 0], ["Pa", "2d", 0, 0.5, 0.5], ["Sn", "4h", 0, 0.1678, 0.5], ["Se", "4i", 0.2671, 0, 0.7474], ["Se", "8j", 0.2406, 0.3439, 0.7553]], "relaxed_in": "r²SCAN", "starting_structure": "a calculated one from the Alexandria database"}, "ground_state": {"method": "r²SCAN", "program": "dft", "energy_above_hull_meV_per_atom": 24, "magnetic_order": "none"}, "notes_on_the_results": {"notes": ["Without the coupling, neither edge is a threefold level that lies clear of the other bands, so no split-off energy is given.", "The remaining notes are on the crystal's structure and ground state.", "At its size, the gap in r²SCAN is typically 20 to 40% too narrow, by our tests, and can be under half the real one."]}, "run_times": {"this_property": ["r²SCAN+SOC single point with band energies (12 atoms, 60 k-points, with a search for the band edges over many further k-points): 10 s on 16 vCPUs (AMD EPYC)."]}}